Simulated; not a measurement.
{"material": "amorphous Si₀.₇Ti₀.₃O₂ on 4H-SiC", "family": "amorphous insulators on GaN and silicon carbide", "design": {"channel": "4H-SiC", "host": "Si", "guest": "Ti", "share": 0.3, "nitrogen": 0}, "what": "one cell of amorphous Si₀.₇Ti₀.₃O₂", "formula": "Ti11O74Si26", "method": "Quenched from the melt with the learned potential PET-MAD, which also gave the vibrations, and relaxed with its cell in r²SCAN (our DFT code). The gap with vibrations is from one snapshot, so its difference from the gap at rest is noisy. A gap is at Γ. It passes over one filled level for every 20 anions, and up to as many empty ones that are spread over fewer than ten atoms. The optical permittivity is from r²SCAN in VASP.", "check_against_measurements": {"summary": "Barriers for holes were compared with 18 photoemission values from three groups, mostly of simple oxides on GaN. A change of insulator within one group's values was 0.63 eV off, against 1.03 eV for predicting no change, but among the metal oxides alone it was hardly better than predicting no change. Barriers for electrons failed the same check (1.6 eV off, no better than no change), and oxynitrides, the interface's own dipole and the other properties are unchecked.", "properties": {"barrier for holes": {"bar": "missed, with an error in a change of 0.63 eV, where 0.5 was allowed and predicting no change gives 1.03", "least_change_taken_as_resolved": "0.65 eV"}}, "failed": {"barrier for electrons": "an error in a change of 1.63 eV, against a bar of 0.50 and 1.60 for predicting no change"}}, "known_limit": "Against 12 measured cases on GaN and SiC, ten of this method's conduction edges were within about 0.8 eV, as often high as low. MgO's was about 3 eV too low, and that of an oxide of Al and Ti 1.5 eV too high. So a change in the barrier for electrons between insulators was no better than predicting none.", "caveats": ["By our own rule, a cell is partly crystallised if its cations' strongest Bragg peak is over half a perfect crystal's. Glassy ones have 0.15 to 0.4 of it, and some lie between.", "The hybrid's gaps of these glasses can miss those of real films by about 2 eV either way. Silica's is 9.9 eV against a measured 8.9 (Afanas'ev and Stesmans, 2000), and MgO's barriers on GaN are 2.3 eV for holes and 0.1 for electrons, against a measured 1.2 and 2.8 (Supardan and colleagues, 2019)."], "quench_ps": 13.8, "partly_crystallised": false, "density_g_cm3": 2.279, "optical_permittivity_zz": 2.465, "gap_ev": {"r2scan": 4.332, "hse06": 5.627, "dielectric_dependent_pbe0": 8.027, "dielectric_dependent_pbe0_with_vibrations": 7.649}, "cations": {"Si": {"anions_around": 4.0, "median_bond_angstrom": 1.619}, "Ti": {"anions_around": 4.273, "median_bond_angstrom": 1.819}}, "largest_force_left_ev_angstrom": 0.041, "structure_from_learned_potential": {"lattice_angstrom": [[12.088, 0.0, 0.0], [0.0, 12.088, 0.0], [0.0, 0.0, 12.088]], "sites_fractional": [["Si", 0.9069, 0.2194, 0.3625], ["O", 0.801, 0.0754, 0.7376], ["Ti", 0.3479, 0.9019, 0.0406], ["O", 0.4874, 0.3976, 0.6762], ["O", 0.4082, 0.6002, 0.6193], ["Si", 0.477, 0.7918, 0.436], ["Si", 0.6485, 0.5056, 0.8583], ["O", 0.9492, 0.9704, 0.1424], ["O", 0.6232, 0.4066, 0.3276], ["O", 0.1832, 0.9537, 0.3044], ["O", 0.3419, 0.5139, 0.787], ["Si", 0.4342, 0.1744, 0.3971], ["Ti", 0.6628, 0.0703, 0.7106], ["O", 0.1482, 0.8957, 0.512], ["O", 0.2562, 0.9133, 0.9231], ["O", 0.0136, 0.1517, 0.7143], ["O", 0.6811, 0.7648, 0.724], ["O", 0.7657, 0.563, 0.8445], ["O", 0.9402, 0.1231, 0.4506], ["Si", 0.4978, 0.5039, 0.0674], ["O", 0.2181, 0.3274, 0.3804], ["O", 0.0925, 0.3478, 0.7531], ["Si", 0.114, 0.8749, 0.3844], ["Si", 0.8698, 0.6213, 0.5205], ["O", 0.968, 0.5069, 0.8388], ["O", 0.9848, 0.6376, 0.4532], ["O", 0.604, 0.5061, 0.985], ["O", 0.2227, 0.1776, 0.7861], ["O", 0.3599, 0.7708, 0.1164], ["O", 0.5626, 0.8112, 0.1809], ["Si", 0.4596, 0.726, 0.194], ["Ti", 0.1144, 0.3856, 0.2908], ["O", 0.5812, 0.0193, 0.8229], ["O", 0.3202, 0.0031, 0.1457], ["O", 0.1012, 0.5345, 0.3017], ["Si", 0.0466, 0.6526, 0.3346], ["Si", 0.6758, 0.1375, 0.1041], ["O", 0.475, 0.2513, 0.2971], ["Ti", 0.9555, 0.0126, 0.7339], ["O", 0.3453, 0.3263, 0.8922], ["O", 0.6051, 0.2065, 0.6833], ["O", 0.9085, 0.7791, 0.019], ["Ti", 0.8901, 0.9831, 0.4568], ["Si", 0.4579, 0.5231, 0.714], ["O", 0.0165, 0.1661, 0.0702], ["O", 0.8035, 0.527, 0.4489], ["Si", 0.0913, 0.4698, 0.8066], ["Si", 0.2953, 0.2023, 0.8947], ["Si", 0.9518, 0.8066, 0.8939], ["Ti", 0.2566, 0.5596, 0.6269], ["O", 0.1294, 0.3406, 0.1475], ["Si", 0.137, 0.2129, 0.106], ["O", 0.7364, 0.9889, 0.3977], ["O", 0.433, 0.7282, 0.3267], ["Ti", 0.6558, 0.902, 0.2489], ["Si", 0.5678, 0.326, 0.2362], ["Si", 0.9161, 0.0994, 0.1283], ["O", 0.3491, 0.0845, 0.3474], ["Si", 0.2567, 0.3059, 0.5074], ["O", 0.1716, 0.2337, 0.5818], ["O", 0.6378, 0.9656, 0.5851], ["O", 0.1394, 0.7493, 0.347], ["O", 0.5688, 0.7333, 0.5094], ["O", 0.381, 0.5084, 0.0011], ["O", 0.8012, 0.1198, 0.0604], ["O", 0.4817, 0.9445, 0.9947], ["O", 0.8812, 0.5743, 0.6468], ["O", 0.9704, 0.7005, 0.2343], ["O", 0.3756, 0.2419, 0.4962], ["O", 0.2491, 0.8104, 0.7315], ["O", 0.3801, 0.8451, 0.5093], ["O", 0.9946, 0.3184, 0.3466], ["O", 0.5498, 0.9049, 0.3849], ["Ti", 0.6834, 0.7966, 0.5945], ["O", 0.9816, 0.9006, 0.3696], ["O", 0.796, 0.2774, 0.4081], ["Ti", 0.251, 0.8114, 0.581], ["O", 0.6571, 0.3811, 0.8061], ["O", 0.6445, 0.0313, 0.1817], ["O", 0.5042, 0.3928, 0.1404], ["O", 0.1362, 0.5576, 0.717], ["O", 0.7802, 0.8318, 0.2205], ["O", 0.2168, 0.6744, 0.5409], ["O", 0.8062, 0.7385, 0.5216], ["O", 0.5563, 0.5729, 0.7869], ["O", 0.1009, 0.9603, 0.7561], ["O", 0.9143, 0.9292, 0.8565], ["O", 0.1799, 0.1489, 0.2164], ["O", 0.5452, 0.1135, 0.4475], ["Si", 0.1725, 0.8716, 0.8254], ["Si", 0.2593, 0.0492, 0.2545], ["O", 0.2205, 0.1932, 0.0052], ["O", 0.589, 0.1398, 0.0033], ["O", 0.399, 0.1196, 0.8989], ["O", 0.9073, 0.7178, 0.8058], ["Si", 0.3082, 0.4535, 0.9041], ["O", 0.6764, 0.3835, 0.5809], ["Si", 0.5129, 0.0575, 0.9296], ["Si", 0.6153, 0.0022, 0.4574], ["Ti", 0.723, 0.403, 0.4416], ["Si", 0.6081, 0.339, 0.6874], ["O", 0.9105, 0.9491, 0.5958], ["O", 0.2647, 0.427, 0.562], ["O", 0.661, 0.2477, 0.1785], ["O", 0.4986, 0.6059, 0.1534], ["Si", 0.8798, 0.5908, 0.7809], ["O", 0.8894, 0.1542, 0.2479], ["O", 0.0863, 0.7933, 0.8927], ["Ti", 0.9159, 0.8218, 0.1605], ["Si", 0.1234, 0.2258, 0.7083], ["O", 0.1758, 0.4687, 0.9137]]}, "structure_after_r2scan": {"lattice_angstrom": [[12.215, 0.157, -0.02], [0.157, 12.179, -0.117], [-0.02, -0.117, 11.959]], "sites_fractional": [["Si", 0.9055, 0.2223, 0.3615], ["O", 0.8069, 0.0834, 0.7427], ["Ti", 0.3527, 0.8982, 0.0373], ["O", 0.4924, 0.392, 0.6753], ["O", 0.4086, 0.5954, 0.6255], ["Si", 0.4804, 0.7928, 0.4371], ["Si", 0.6525, 0.5003, 0.8596], ["O", 0.9525, 0.9684, 0.1357], ["O", 0.6109, 0.4078, 0.334], ["O", 0.1891, 0.9465, 0.3051], ["O", 0.3438, 0.5018, 0.7887], ["Si", 0.4316, 0.1719, 0.3959], ["Ti", 0.6704, 0.0737, 0.7141], ["O", 0.1492, 0.8938, 0.5131], ["O", 0.2526, 0.9075, 0.9259], ["O", 0.0189, 0.1574, 0.7144], ["O", 0.6719, 0.763, 0.7317], ["O", 0.7662, 0.5592, 0.843], ["O", 0.9352, 0.134, 0.4585], ["Si", 0.5022, 0.5011, 0.0689], ["O", 0.2147, 0.3277, 0.3768], ["O", 0.0964, 0.3534, 0.7563], ["Si", 0.1139, 0.875, 0.3837], ["Si", 0.8646, 0.623, 0.5193], ["O", 0.9716, 0.5144, 0.8388], ["O", 0.9779, 0.6399, 0.4513], ["O", 0.609, 0.4963, 0.9877], ["O", 0.2276, 0.1826, 0.781], ["O", 0.3691, 0.7686, 0.1112], ["O", 0.5678, 0.8114, 0.1796], ["Si", 0.4681, 0.7265, 0.1913], ["Ti", 0.1103, 0.3849, 0.2871], ["O", 0.586, 0.0278, 0.8247], ["O", 0.3228, 0.9981, 0.1454], ["O", 0.0945, 0.5338, 0.2983], ["Si", 0.0407, 0.6531, 0.3326], ["Si", 0.6725, 0.1368, 0.1096], ["O", 0.4741, 0.2461, 0.2961], ["Ti", 0.9608, 0.0197, 0.7343], ["O", 0.3369, 0.3238, 0.9096], ["O", 0.6148, 0.2062, 0.6734], ["O", 0.9077, 0.7796, 0.0117], ["Ti", 0.8912, 0.994, 0.4565], ["Si", 0.4583, 0.5154, 0.7178], ["O", 0.0089, 0.1656, 0.0708], ["O", 0.796, 0.535, 0.443], ["Si", 0.0951, 0.4767, 0.8081], ["Si", 0.292, 0.2005, 0.8971], ["Si", 0.95, 0.8068, 0.8859], ["Ti", 0.2588, 0.5614, 0.6264], ["O", 0.1291, 0.3333, 0.1441], ["Si", 0.131, 0.2047, 0.1047], ["O", 0.7365, 0.9949, 0.402], ["O", 0.439, 0.731, 0.3246], ["Ti", 0.6571, 0.9035, 0.2491], ["Si", 0.5629, 0.3247, 0.2399], ["Si", 0.9134, 0.096, 0.1278], ["O", 0.3458, 0.0851, 0.3459], ["Si", 0.2547, 0.3078, 0.5048], ["O", 0.1696, 0.2397, 0.5785], ["O", 0.64, 0.9656, 0.5908], ["O", 0.1321, 0.7476, 0.3469], ["O", 0.5662, 0.7303, 0.5145], ["O", 0.386, 0.5107, 0.0023], ["O", 0.7962, 0.115, 0.0635], ["O", 0.4832, 0.9434, 0.9896], ["O", 0.879, 0.5697, 0.6435], ["O", 0.9666, 0.7025, 0.2309], ["O", 0.3727, 0.2426, 0.4951], ["O", 0.2487, 0.8068, 0.7304], ["O", 0.3819, 0.8486, 0.508], ["O", 0.9942, 0.3148, 0.3393], ["O", 0.5576, 0.9006, 0.3898], ["Ti", 0.6764, 0.7961, 0.6016], ["O", 0.9847, 0.9114, 0.3682], ["O", 0.7951, 0.2876, 0.3985], ["Ti", 0.2547, 0.8106, 0.5786], ["O", 0.6642, 0.3767, 0.8046], ["O", 0.6406, 0.0342, 0.1882], ["O", 0.5012, 0.3918, 0.1424], ["O", 0.14, 0.5613, 0.718], ["O", 0.7839, 0.8396, 0.219], ["O", 0.2235, 0.6742, 0.536], ["O", 0.8016, 0.7406, 0.5298], ["O", 0.5553, 0.5648, 0.792], ["O", 0.1036, 0.9643, 0.7598], ["O", 0.9148, 0.9293, 0.8494], ["O", 0.1726, 0.1385, 0.2144], ["O", 0.5394, 0.1083, 0.4496], ["Si", 0.1711, 0.8692, 0.8248], ["Si", 0.2578, 0.0435, 0.254], ["O", 0.2115, 0.1799, 0.0011], ["O", 0.5825, 0.1397, 0.011], ["O", 0.3973, 0.1187, 0.8994], ["O", 0.9, 0.7182, 0.7998], ["Si", 0.3085, 0.4532, 0.9099], ["O", 0.6817, 0.3879, 0.5809], ["Si", 0.5117, 0.0583, 0.9317], ["Si", 0.6166, 0.0018, 0.4623], ["Ti", 0.7198, 0.4106, 0.4388], ["Si", 0.615, 0.3379, 0.6838], ["O", 0.9178, 0.9575, 0.5946], ["O", 0.2653, 0.4286, 0.56], ["O", 0.6605, 0.2491, 0.1833], ["O", 0.5089, 0.6054, 0.1534], ["Si", 0.8776, 0.5904, 0.779], ["O", 0.8887, 0.1445, 0.2527], ["O", 0.0832, 0.7903, 0.8831], ["Ti", 0.9167, 0.823, 0.1545], ["Si", 0.1256, 0.2314, 0.7073], ["O", 0.178, 0.4784, 0.9173]]}, "run_times": ["r²SCAN and HSE06 on the channel's crystal in our DFT code (8 atoms): 8 s on 16 vCPUs (Intel Xeon).", "melt, quench and vibrations of the glass with PET-MAD, 6 runs (111 atoms): 951 to 2,157 s each on 4 vCPUs (AMD EPYC, Intel Xeon).", "r²SCAN relaxation of the glass in our DFT code, 6 runs (111 atoms): 108 to 285 s each on 16 vCPUs (AMD EPYC).", "levels of the glass in our DFT code, once with HSE06 and twice with dielectric-dependent PBE0, 6 runs (111 atoms): 272 to 908 s each on 16 vCPUs (AMD EPYC, Intel Xeon).", "melt and quench of the insulator on the channel with PET-MAD, 10 runs (282 atoms): 1,135 to 5,177 s each on 16 vCPUs (AMD EPYC).", "r²SCAN relaxation of the stack in our DFT code, 10 runs (378 atoms): 194 to 346 s each on 16 vCPUs (AMD EPYC, Intel Xeon)."]}